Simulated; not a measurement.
{"formula": "Bi2CuMnO6", "space_group": "C2/m", "property": "Bader charges", "method": {"name": "r²SCAN+U (U = 3 eV on Cu and 1.7 eV on Mn), with Bader's analysis of the density", "program": "our DFT code", "known_error": "In our tests on over 100 crystals, our DFT code's and VASP's mean charges of an element differed by 0.01 e in the median, and by about 0.3 e at most, in perchlorates, where our DFT code's match a calculation with all the electrons."}, "notes": ["A Bader charge is not an oxidation state: in a salt it's usually smaller, and in an alloy it also counts how the atoms share the space.", "Our own script averages the atoms' charges, and gives any maximum of the density on a bond between two like atoms of a non-metal or metalloid to those atoms.", "The values leave out spin–orbit coupling.", "The remaining notes are on the crystal's structure and ground state.", "In our tests on ten oxides and oxychlorides of divalent Cu, the gap in r²SCAN with a U missed measured ones by 0.4 eV on average, and was from 1.0 too narrow to 0.4 too wide.", "r²SCAN+U can choose the wrong magnetic order, or give one to a crystal that really has none.", "Where Cu is beyond divalent, the gap and the moments can be false: r²SCAN with a U gave both to LaCuO₃, whose films are paramagnetic metals (Wang et al., arXiv:2504.07369, 2025)."], "structure": {"cell": {"a": 9.879, "b": 5.294, "c": 5.118, "beta": 114.85}, "sites": [["Bi", "4i", 0.2485, 0, 0.7277], ["Cu", "2a", 0, 0, 0], ["Mn", "2d", 0, 0.5, 0.5], ["O", "4i", 0.3056, 0, 0.2037], ["O", "8j", 0.0709, 0.2546, 0.3074]], "relaxed_in": "r²SCAN+U (U = 3 eV on Cu and 1.7 eV on Mn)", "starting_structure": "a calculated one from the Alexandria database"}, "values": {"mean_charges_e": {"Bi": 1.96, "Cu": 1.18, "Mn": 1.99, "O": -1.18}, "mean_basin_volumes_Å3": {"Bi": 17.0, "Cu": 10.1, "Mn": 6.7, "O": 11.8}}, "ground_state": {"method": "r²SCAN+U", "program": "our DFT code", "energy_above_hull_meV_per_atom": 74, "magnetic_order": "antiferromagnetic"}, "run_times": {"this_property": ["Our DFT code, r²SCAN+U single point with Bader charges (20 atoms, 192 k-points, spin-polarised): 65 s on 16 vCPUs (AMD EPYC)."]}}